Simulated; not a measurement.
{"formula": "CaMg14CrO16", "space_group": "Pmmm", "property": "refractive index and optical absorption", "method": {"name": "r²SCAN+U by independent particles, moved to HSE06's gap, without excitons, local fields, phonons or spin–orbit coupling", "program": "dft", "known_error": "We have no test on magnets, and in our tests on 54 other crystals with direct gaps over 1.2 eV, it missed the refractive index measured below the gap by 3% on average."}, "notes": ["The onsets share the error of HSE06's gap. In our tests on 44 magnetic insulators of 3d metals, HSE06 missed the measured gap, mostly an edge of absorption, by 0.7 eV on average, and was usually too wide.", "Coordinates of k are in the reciprocal axes of the conventional cell.", "The remaining notes are on the crystal's structure and ground state.", "In our tests on oxides, the gap in r²SCAN with a U missed measured ones by 0.5 eV on average, and was about as often too wide as too narrow.", "r²SCAN+U can choose the wrong magnetic order, or give one to a crystal that really has none.", "With a U, an order of the d orbitals can distort a crystal far more than it really does."], "caution": "Some of these results are doubtful; see the notes after them.", "structure": {"cell": {"a": 4.281, "b": 8.461, "c": 8.582}, "sites": [["Ca", "1a", 0, 0, 0], ["Mg", "1c", 0, 0, 0.5], ["Mg", "1e", 0, 0.5, 0], ["Mg", "2o", 0.5, 0.2557, 0], ["Mg", "2p", 0.5, 0.2513, 0.5], ["Mg", "2s", 0.5, 0, 0.2561], ["Mg", "2t", 0.5, 0.5, 0.2474], ["Mg", "4u", 0, 0.2545, 0.251], ["Cr", "1g", 0, 0.5, 0.5], ["O", "1b", 0.5, 0, 0], ["O", "1d", 0.5, 0, 0.5], ["O", "1f", 0.5, 0.5, 0], ["O", "1h", 0.5, 0.5, 0.5], ["O", "2m", 0, 0.2619, 0], ["O", "2n", 0, 0.2541, 0.5], ["O", "2q", 0, 0, 0.2645], ["O", "2r", 0, 0.5, 0.2392], ["O", "4v", 0.5, 0.2501, 0.2509]], "relaxed_in": "r²SCAN+U (U = 1 eV on Cr)", "starting_structure": "a calculated one from the Materials Project"}, "values": {"refractive_index_at_long_wavelengths": 1.73, "electronic_permittivity": 2.99, "refractive_index_at_589_nm": 1.76, "refractive_index_at_589_nm_by_polarisation": {"along a": 1.85, "along b": 1.72, "along c": 1.72}, "birefringence_at_long_wavelengths": 0.069, "birefringence_at_589_nm": 0.123, "abbe_number": null, "onset_of_direct_absorption_at_1_per_μm_eV": 3.04, "onset_above_band_gap_eV": 0.94, "onset_of_direct_absorption_at_10_per_μm_eV": 3.07, "direct_absorption_at_589_nm_per_μm": 0, "efficiency_of_an_ideal_solar_cell_0.5_μm_thick_by_direct_absorption_percent": 1.4}, "ground_state": {"method": "r²SCAN+U", "program": "dft", "energy_above_hull_meV_per_atom": 74, "magnetic_order": "ferromagnetic", "kind_of_order_is_decided_in_this_method": false}, "notes_on_the_results": {"notes": ["Every transition is moved up by 1.56 eV, which makes the least direct gap 3.04 eV, as in HSE06. The band gap in HSE06 is 2.10 eV, and without phonons nothing is absorbed between the two. The calculated cell is nearly 16 copies of a smaller one, whose bands it folds together, so the least direct gap here may be an indirect gap of that smaller cell.", "The transition across r²SCAN+U's least direct gap, at a point near k = (0.22, 0, 0.49) in this cell's folded zone, is weak: its Kane energy 2|p|²/m is 0.31 eV, as a mean over polarisations (0.94 along a, 0.00 along b and 0.00 along c). No transition at that point up to 3.0 eV higher has a mean Kane energy of 1 eV. But absorption is strong just above that gap, so the transition across the least direct gap doesn't describe the edge.", "Some polarisation reaches 1 per μm at 3.04 eV, but from 3.35 to 5.53 eV none does, and only at 6.92 eV do they all. By axis, it is first reached at 3.04 eV along a, 6.92 eV along b and 5.54 eV along c. In between, the strongest absorption falls back to 0.00 per μm, at 3.49 eV.", "Up to 10 eV, the mean ε₂, smoothed by 0.1 eV, has a peak of 1.4 at 3.1 eV.", "The mean index rises by 0.0432 from 656 to 486 nm, for an Abbe number of 17.7, which doesn't count, since with phonons the crystal would absorb some of that light across its indirect gap.", "Sunlight (AM1.5G) offers 12.4 mA/cm² above the band gap of 2.10 eV, of which a film 500 nm thick on a mirror, with no reflection at its front, absorbs 0.9 by direct transitions. With only the radiative loss of a perfect absorber with that gap, a film's efficiency would be 1.4%. That is as uncertain as the absorption near the edge.", "The shift exceeds the gap that it corrects, so the strength of the absorption near the edge is uncertain. Where that absorption is strong, the index is uncertain too, even at long wavelengths. In a magnet one shift for all transitions is crude, and those within an ion's own shell, which colour many such crystals, are missing.", "A weaker band lies below the main absorption, and the onset at 1 per μm may be either's.", "The remaining notes are on the crystal's structure and ground state.", "The crystal's relaxation began in space group P4/mmm with 32 atoms in the primitive cell, and didn't keep that symmetry.", "The lowest calculated mixture of competing phases rests on the fitted energy of Cr, with which that metal's compounds are usually off by 0.1 eV for each of its atoms, and seldom by over 0.3. Alloys and other metal-rich compounds of Cr are left out in r²SCAN+U, and one of them might lower the mixture.", "The magnetic order is undecided, since the lowest states are too close to rank with confidence.", "The gap depends on the order: in r²SCAN+U and on the same k-points, another state, with opposed spins and no net moment, has a gap that is 0.07 eV wider."]}, "run_times": {"this_property": ["HSE06 single point with band energies (32 atoms, 45 k-points, bands at 8 k-points, spin-polarised): 3.0 min on 16 vCPUs (Intel Xeon).", "r²SCAN+U single point with independent-particle optics (32 atoms, 160 k-points, 80-point k-mesh for the optics, 219 bands, k·p interpolation between the k-points, spin-polarised): 65 s on 16 vCPUs (Intel Xeon).", "r²SCAN+U single point with independent-particle optics (32 atoms, 160 k-points, 1 k-point for the optics, 49 empty bands, spin-polarised): 83 s on 16 vCPUs (Intel Xeon).", "Together these used 87 vCPU-minutes."]}}